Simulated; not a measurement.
{"reaction": "TaCl4(OH) → TaCl3(OH) + Cl", "what": "Loss of Cl from tetrachloro(hydroxo)tantalum as a radical, in the gas", "ligands": {"OH": "hydroxo"}, "about": "Each species is calculated as one uncharged molecule in vacuum, in its lowest form found, whatever its form in a real solid, liquid or vapour. Molecules are chosen to fill series, and some have never been made.", "series": ["Loss of Cl from TaCl4Z as a radical, in the gas", "Loss of Cl from TaClₙ(OH)₅₋ₙ as a radical, in the gas"], "method": {"program": "The DFT code, in Gaussian basis sets, with all electrons and scalar relativity (X2C).", "structures": "Shapes, conformers and spins were searched with the learned potential OrbMol-v2. The lowest few of each spin were then relaxed in PBE0-D3(BJ), which also gave the harmonic vibrations. That used x2c-TZVPPall on C and H, and the energies' basis on other atoms.", "energies": "Single points on those structures, each with a search for lower electronic states, in x2c-TZVPPall (quadruple zeta from K on) with added diffuse functions, and with no counterpoise correction. Open shells are unrestricted, and so is a singlet where that lowers it. Each species has the spin that is lowest in ωB97M-V, which is the main method. ωB97M(2) is a double hybrid. Its second-order term can fail badly for a partly filled d shell, above all in the first row.", "CCSD(T)": "On restricted Hartree–Fock orbitals, in x2c-TZVPPall, plus MP2's change on going to x2c-QZVPPall with added diffuse functions. Hf to Hg instead have cc-pwCVTZ-PP and cc-pwCVQZ-PP, with core potentials. The valence is correlated, with any shells just under it, and the rest is frozen. It isn't extrapolated to a complete basis.", "thermal_terms": "An ideal gas at 1 bar, of rigid rotors with PBE0-D3(BJ)'s unscaled harmonic vibrations. The entropy of modes under about 100 cm⁻¹ is damped by Grimme's formula. Only one conformer counts, so entropies and free energies of floppy molecules are rough. All the methods share these terms, and the spin–orbit shift.", "charges_and_bond_orders": "Intrinsic charges and spin populations come from the DFT code's own form of intrinsic atomic orbitals, and bond orders are Wiberg–Mayer indices in similar orbitals.", "spin_orbit_coupling": "Its shift is that of self-consistent two-component PBE0, in a triple-zeta basis with spin–orbit core potentials on heavy atoms. A light degenerate radical has its first-order lowering instead, and a free F, Cl or Br atom has its hydride's shift plus that lowering (an atom's from the DFT code's built-in PBE atom)."}, "check_against_measurements": "On 30 measured transition metals' bond enthalpies (nearly all to F, Cl or methyl, and none of them to Zr or Hf), ωB97M-V is off by a mean of 18 kJ/mol (4.8%), and passes the marks that were set beforehand. Its changes between like molecules are 23% off, and 47 of the 49 clear ones have the right sign. The other methods' mean errors are PBE0-D3(BJ) 3.7%, r²SCAN-D4 6.2%, ωB97M(2) 5.3%, CCSD(T) 3.8% on 25. CCSD(T)'s leaves out 1 case with a free Cu atom or opposed spins, withheld by a rule made after this check showed that such values can be far off.", "check_of_the_search": "Of 139 random reactions that were searched again, with 2.5 times the effort and other random starts, 0 of 263 species and 2 of 32 saddles came out over 4 kJ/mol lower. The largest fall in a barrier was 41 kJ/mol (13%). The reaction enthalpies moved by a mean of 0.1 kJ/mol (0.04%). That leaves out 1 whose repeat hadn't ended.", "products_less_reactants": {"enthalpy_at_298_K_kJ_per_mol": {"ωB97M-V": 363.2, "PBE0-D3(BJ)": 371.4, "r²SCAN-D4": 383.7, "ωB97M(2)": 372.8, "CCSD(T)": 367.8}, "agreement": "The 5 values agree on its sign. They span 20 kJ/mol, or 6% of ωB97M-V's.", "its_parts_kJ_per_mol": {"ωB97M-V electronic energy": 371.7, "spin–orbit shift": -5.8, "PBE0-D3(BJ) zero-point energy": -5.5, "heating to 298 K": 2.9}, "PBE0-D3(BJ)_entropy_at_298_K_J_per_mol_K": 147, "ωB97M-V_Gibbs_energy_at_1_bar_kJ_per_mol": {"298 K": 319, "500 K": 289, "700 K": 260}, "D3(BJ)_dispersion's_part_of_PBE0's_value_kJ_per_mol": 9.4}, "the_broken_bond_in_PBE0-D3(BJ)": {"ligand": "Cl", "distances_Å": {"Ta–Cl": 2.34}, "bond_order": 0.88, "relaxed_force_constant_N_per_m": 201, "ligand's_intrinsic_charge_e": -0.36, "ligand's_Bader_charge_e": -0.59, "electronic_energy_to_part_the_unrelaxed_fragments_kJ_per_mol": 459, "their_relaxation_afterwards_kJ_per_mol": {"the rest": -80, "the ligand": 0}}, "ceilings_on_the_rate": {"method": "A rough ceiling, as no path was searched: the equilibrium constant, times the rate at which the two products would rejoin if every collision of hard spheres 5 Å across did so, and at most kT/h. A barrier to rejoining, a change of spin or the need to line up makes the real rate lower, perhaps by powers of ten. It's the forward rate alone, in the high-pressure limit, so a small molecule at a reactor's pressure can be far slower, and a surface far faster. The rates aren't checked against measurements, and an error of 10 kJ/mol changes one 8-fold at 300 °C. The methods share their entropies, whose error can be tenfold too, and isn't in the spread.", "200 °C": {"log10_of_the_rate_per_s": {"ωB97M-V": -22.6, "PBE0-D3(BJ)": -23.5, "r²SCAN-D4": -24.8, "ωB97M(2)": -23.6, "CCSD(T)": -23.1}, "spread_across_methods_in_powers_of_ten": 2.3, "in_ωB97M-V": {"set_by": "the products' parting", "ΔH_kJ_per_mol": 363, "log10_of_the_prefactor_of_exp(−ΔH/RT)_per_s": 17.5}}, "300 °C": {"log10_of_the_rate_per_s": {"ωB97M-V": -15.6, "PBE0-D3(BJ)": -16.3, "r²SCAN-D4": -17.5, "ωB97M(2)": -16.5, "CCSD(T)": -16.0}, "spread_across_methods_in_powers_of_ten": 1.9, "in_ωB97M-V": {"set_by": "the products' parting", "ΔH_kJ_per_mol": 363, "log10_of_the_prefactor_of_exp(−ΔH/RT)_per_s": 17.5}}, "400 °C": {"log10_of_the_rate_per_s": {"ωB97M-V": -10.7, "PBE0-D3(BJ)": -11.3, "r²SCAN-D4": -12.3, "ωB97M(2)": -11.4, "CCSD(T)": -11.1}, "spread_across_methods_in_powers_of_ten": 1.6, "in_ωB97M-V": {"set_by": "the products' parting", "ΔH_kJ_per_mol": 363, "log10_of_the_prefactor_of_exp(−ΔH/RT)_per_s": 17.5}}}, "species": [{"species": "TaCl4(OH)", "name": "tetrachloro(hydroxo)tantalum", "formula": "HCl4OTa", "spin": "singlet", "starts_relaxed": {"by the learned potential": 24, "by DFT, until clearly higher": 4}, "in_PBE0-D3(BJ)": {"bonds_to_the_centre": [{"ligand": "Cl", "count": 2, "distances_Å": {"Ta–Cl": 2.276}, "bond_order": 1.03, "relaxed_force_constant_N_per_m": 245, "ligand's_intrinsic_charge_e": -0.27}, {"ligand": "Cl", "count": 1, "distances_Å": {"Ta–Cl": 2.34}, "bond_order": 0.88, "relaxed_force_constant_N_per_m": 201, "ligand's_intrinsic_charge_e": -0.36}, {"ligand": "Cl", "count": 1, "distances_Å": {"Ta–Cl": 2.308}, "bond_order": 0.96, "relaxed_force_constant_N_per_m": 233, "ligand's_intrinsic_charge_e": -0.3}, {"ligand": "OH", "count": 1, "distances_Å": {"Ta–O": 1.865}, "bond_order": 1.09, "relaxed_force_constant_N_per_m": 393, "ligand's_intrinsic_charge_e": -0.26}], "angles_degrees": {"Cl–Ta–Cl": [90, 91, 92, 120, 177], "Cl–Ta–O": [88, 89, 120]}, "centre's_charge_e": {"intrinsic": 1.46, "Bader": 2.72}, "dipole_moment_D": 1.5, "highest_filled_level_eV": -9.02, "orbital_gap_eV": 5.56, "zero_point_energy_kJ_per_mol": 48.9, "entropy_at_298_K_J_per_mol_K": 411, "strongest_harmonic_infrared_bands_[cm⁻¹,km/mol]": [[366, 156], [388, 112], [406, 125], [602, 268], [3887, 204]], "atoms_Å": "Ta 0.000 0.000 0.000; Cl -1.658 -1.044 -1.158; Cl 1.593 -0.942 -1.432; Cl 0.690 2.083 -0.601; Cl -1.516 0.866 1.509; O 0.845 -0.883 1.408; H 1.618 -1.442 1.295"}}, {"species": "TaCl3(OH)", "name": "trichloro(hydroxo)tantalum", "formula": "HCl3OTa", "spin": "doublet", "⟨S²⟩_in_ωB97M-V": 0.752, "starts_relaxed": {"by the learned potential": 24, "by DFT, until clearly higher": 6}, "in_PBE0-D3(BJ)": {"bonds_to_the_centre": [{"ligand": "Cl", "count": 3, "distances_Å": {"Ta–Cl": 2.282}, "bond_order": 1.01, "relaxed_force_constant_N_per_m": 261, "ligand's_intrinsic_charge_e": -0.32}, {"ligand": "OH", "count": 1, "distances_Å": {"Ta–O": 1.863}, "bond_order": 1.11, "relaxed_force_constant_N_per_m": 424, "ligand's_intrinsic_charge_e": -0.29}], "angles_degrees": {"Cl–Ta–Cl": [100, 127], "Cl–Ta–O": [101, 131]}, "centre's_charge_e": {"intrinsic": 1.27, "Bader": 2.32}, "centre's_intrinsic_spin_population": 0.93, "dipole_moment_D": 2.69, "highest_filled_level_eV": -5.63, "orbital_gap_eV": 3.13, "zero_point_energy_kJ_per_mol": 43.4, "entropy_at_298_K_J_per_mol_K": 392, "strongest_harmonic_infrared_bands_[cm⁻¹,km/mol]": [[298, 92], [392, 191], [502, 182], [744, 86], [3930, 274]], "atoms_Å": "Ta 0.000 0.000 0.000; Cl -1.160 1.701 -0.983; Cl -1.470 -0.579 1.650; Cl 1.918 0.181 1.224; O 0.597 -0.949 -1.488; H 0.458 -1.809 -1.882"}}, {"species": "Cl", "name": "chlorine atom", "formula": "Cl", "smiles": "[Cl]", "spin": "doublet", "⟨S²⟩_in_ωB97M-V": 0.752}], "run_times": ["search over shapes, conformers and spins, with the learned potential OrbMol-v2, 2 runs (6 to 7 atoms): 30 to 32 s each on 4 vCPUs (AMD EPYC, Intel Xeon).", "PBE0-D3(BJ) relaxations and vibrations, in the DFT code, 3 runs (1 to 7 atoms): 5 to 1,973 s each on 4 vCPUs (AMD EPYC, Intel Xeon).", "single points in four functionals, with PBE0's charges and bond orders, in the DFT code, 3 runs (1 to 7 atoms): 7 to 233 s each on 4 vCPUs (AMD EPYC, Intel Xeon).", "PBE0 single points without and with spin–orbit coupling, in the DFT code, 3 runs (2 to 7 atoms): 3 to 75 s each on 4 vCPUs (AMD EPYC).", "CCSD(T) in a triple-zeta basis, and MP2 in a quadruple-zeta one, in the DFT code, 2 runs (6 to 7 atoms): 53 to 248 s each on 16 vCPUs (AMD EPYC).", "CCSD(T) in a triple-zeta basis, and MP2 in a quadruple-zeta one, in the DFT code (1 atoms): 4 s on 4 vCPUs (AMD EPYC).", "PBE0-D3(BJ) single points of the two unrelaxed fragments, in the DFT code (6 atoms): 29 s on 4 vCPUs (AMD EPYC)."]}